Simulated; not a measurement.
{"formula": "Tl3Pb2SbS6", "space_group": "C2/m", "property": "Mössbauer parameters", "of": {"nucleus": "121Sb"}, "method": {"name": "r²SCAN+rVV10", "program": "dft", "known_error": "In our tests its isomer shifts missed 16 measured ones by 0.5 mm/s on average, and its quadrupole couplings missed 83 measured ones of various elements, three of them Sb's, by 10% in the median."}, "notes": ["The parameters are for atoms at rest. Velocities are for the γ ray of 37.13 keV. The coupling is eQVzz, for the ground level's tabulated quadrupole moment Q of −543 mb (Stone, IAEA, INDC(NDS)-0833, 2021).", "The isomer shift is against InSb, from the density at the nucleus by a straight line that is fitted to the measured shifts of 16 sites. In our tests that line put InSb itself at +0.47 mm/s, and not at zero. How well it ranks similar crystals hasn't been tested.", "Spin–orbit coupling is left out, which can move the gradients at and beside Tl, Pb and Sb. In our tests it moved some heavy elements' by next to nothing, and Bi's in Bi₂Se₃ by over half.", "The remaining notes are on the crystal's structure and ground state.", "Without spin–orbit coupling, the gap in r²SCAN+rVV10 of a compound of Pb, Bi or Po can be far wider than the real one, as it is in PbTe and Bi₂Te₃."], "structure": {"cell": {"a": 7.259, "b": 12.113, "c": 7.503, "beta": 107.32}, "sites": [["Tl", "2a", 0, 0, 0], ["Tl", "4g", 0, 0.322, 0], ["Pb", "4h", 0, 0.1646, 0.5], ["Sb", "2d", 0, 0.5, 0.5], ["S", "4i", 0.2894, 0, 0.7289], ["S", "8j", 0.211, 0.354, 0.7026]], "relaxed_in": "r²SCAN+rVV10", "starting_structure": "a calculated one from the Alexandria database"}, "values": {"sites": {"Sb": {"isomer_shift_mm_per_s": 1.84, "quadrupole_coupling_mm_per_s": -2.55, "Vzz_1e21_V_per_m2": 5.83, "asymmetry": 0.19, "Vzz_axis": "towards a neighbouring S"}}}, "ground_state": {"method": "r²SCAN+rVV10", "program": "dft", "energy_above_hull_meV_per_atom": 32, "magnetic_order": "none"}, "notes_on_the_results": {"notes": ["By Löwdin's projections, Sb's valence shell holds 1.43 s and 2.43 p electrons, of which the p orbital along the axis of Vzz holds 0.81 electrons, and the two across it 0.81 each on average. These counts move charge from anions to cations, so they compare only between sites with like neighbours, and to about 0.03 electron. In our tests an imbalance of under 0.2 electron followed the gradient poorly. In a few test crystals an s electron was worth about −19 mm/s of shift, and a p electron +1."]}, "run_times": {"this_property": ["r²SCAN+rVV10 single point with electric field gradients (12 atoms, 135 k-points): 16 s on 16 vCPUs (Intel Xeon).", "r²SCAN+rVV10 single point (12 atoms, 135 k-points): 16 s on 16 vCPUs (Intel Xeon).", "Together these used 8.5 vCPU-minutes."]}}